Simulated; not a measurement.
{"formula": "Rb2CuTaSe4", "space_group": "Fddd", "property": "point defect", "of": {"defect": "Rb vacancy"}, "method": {"name": "r²SCAN+rVV10 supercell at one k-point, searched from several starting structures in PBEsol, corrected for its size, and set against HSE06's band edges", "program": "VASP 6.6.1, with our DFT code for the band edges and the permittivity, and pydefect 0.10.1 for the correction", "known_error": "This sort of defect wasn't checked systematically, but donors' levels deeper than 0.1 eV were 0.4 eV from measured ones on average, and anion vacancies' 0.6 eV, and localised holes were up to 0.8 eV too deep; formation energies were 0.5 eV off for Schottky and Frenkel pairs, nearly all in halides, and a like calculation of neutral oxygen vacancies was 0.8 eV off."}, "notes": ["Charges from +1 to −1 were calculated, in a supercell of 48 atoms whose images lie 11.0 Å apart. There, at one mean-value k-point, away from Γ, VASP relaxed five defect structures with PBEsol, and then, with r²SCAN+rVV10, the best at each charge that the defect held. A relaxation stops, often at its first step in the second functional, once it is predicted to gain under 4 meV more in the first or 8 meV in the second, and that gain is counted. One that runs out of steps may have up to 50 meV left. The size correction (after Kumagai and Oba) uses a static permittivity of 6.3 to 7.5 by axis.", "The remaining notes are on the crystal's structure and ground state.", "r²SCAN+rVV10 puts Cu's and Ag's filled d levels too high, so such a compound's gap is typically 0.6 to 1.1 eV too narrow, and can close."], "caution": "Some of these results are doubtful; see the notes after them.", "structure": {"origin_choice": 2, "cell": {"a": 5.737, "b": 13.816, "c": 24.436}, "sites": [["Rb", "16g", 0.125, 0.125, 0.4457], ["Cu", "8a", 0.125, 0.125, 0.125], ["Ta", "8b", 0.125, 0.125, 0.625], ["Se", "32h", 0.1198, 0.2747, 0.9314]], "relaxed_in": "r²SCAN+rVV10", "starting_structure": "a measured one from the Crystallography Open Database"}, "values": {"host_band_gap_eV": 2.91, "stable_charges": [0, -1], "further_charges_may_be_stable": true, "transition_levels": [{"charges": "0/-1", "above_valence_band_eV": 0.64, "below_conduction_band_eV": 2.27, "kind": "hole localised at the defect"}], "formation_energy_with_fermi_level_at_valence_band_top_eV": {"0": 0.98, "-1": 1.62}, "formation_energy_with_fermi_level_in_mid_gap_eV": 0.17, "growth_for_these_energies": {"favours_the_defect": "most", "chemical_potentials_from_elements_at_0_K_eV": {"Rb": -2.63}, "in_equilibrium_with": ["solid TaSe₃ from the Materials Project", "solid Rb₃CuTa₂Se₁₂ (structure by analogy)", "solid RbCu₂TaSe₄ from the Materials Project"]}, "opposite_growth": {"chemical_potentials_from_elements_at_0_K_eV": {"Rb": -1.88}, "in_equilibrium_with": ["elemental Cu", "solid Rb₃TaSe₄ (structure by analogy)"], "adds_to_formation_energy_eV": 0.75}, "unpaired_electrons": {"0": 1, "-1": 0}}, "ground_state": {"method": "r²SCAN+rVV10", "program": "our DFT code", "energy_above_hull_meV_per_atom": 0, "magnetic_order": "none"}, "notes_on_the_results": {"notes": ["Aligned by the mean electrostatic potential, HSE06's valence-band top lies 0.42 eV below r²SCAN+rVV10's, and its conduction-band bottom 0.24 eV above r²SCAN+rVV10's, whose gap is 2.24 eV with the supercell's settings. These values leave out spin–orbit coupling, which narrows the ground state's gap by 0.04 eV. Unless it is said below, a deep level stays put while those edges move, so its depth changes by that edge's shift.", "At the level (0/−1) the hole is localised on a single Cu (one with 4 Se neighbours). Its energy is taken from the orbital that it empties, in the distorted cell with that orbital filled, since r²SCAN would spread it out, and moves with the valence-band top from r²SCAN to HSE06. In our tests holes that spread this far over their neighbours came out 0.2 to 0.3 eV too deep in a cell of the usual size. It isn't known whether the defect can turn positive, since no starting structure put a second hole into the first one's distortion.", "At a charge of −1, its 8 nearest Se (at first 3.53 to 3.73 Å away) move by up to 0.2 Å outwards, its 2 nearest Cu (at first 4.12 Å away) move about 0.1 Å outwards, and its 2 nearest Ta (at first 4.12 Å away) move about 0.05 Å outwards. At a charge of 0 the defect has the localised hole. 45% of its orbital is on one Cu, with 40% in all on four Se nearby. The Cu's 4 bonds to Se, of 2.43 to 2.46 Å, shorten by between 0.02 and 0.05 Å.", "The following capture's numbers are only for information, and aren't settled, since the carrier is loosely trapped, and in GaN such a one's emission came out 0.8 eV too low. At a charge of 0 the defect can capture an electron from the conduction-band bottom, which frees 2.27 eV. The atoms then move, by 4.6 amu^½ Å in mass-weighted distance, and give 0.33 eV to phonons, so the emission peaks at 1.93 eV. Of that relaxation, 0.14 eV is the correction for the cell's size, mostly for the ions' polarisation beyond it. The motion and its forces are only those within the cell. By the forces that set off that motion, the phonons' mean energy is 19 meV, and so the Huang–Rhys factor is 18. That makes the band 0.18 eV wide at half its height in the cold, and 0.31 eV at 300 K. The two states' parabolas cross 2.8 eV up, which is the classical barrier to capture without light. Any error in HSE06's gap passes into these energies.", "With the Fermi level less than 1.28 eV below the conduction-band bottom its energy is below zero, so it would form until it had pushed the Fermi level back.", "HSE06 often makes so wide a gap too narrow, by a few tenths of an eV or, in the widest, by over 2 eV, so levels may lie further from one edge or both than is given, and one just inside the true gap may be missed. The edges' error also passes into the formation energies of charged states, and of those with a shallow or localised carrier."]}, "run_times": {"this_property": ["Our DFT code, r²SCAN single point, 2 runs (16 atoms): 17 s (20 k-points) and 29 s (80 k-points) on 4 vCPUs (AMD EPYC).", "Our DFT code, r²SCAN single point with band energies, 2 runs (16 atoms, 20 k-points): 12 s (bands at 27 k-points) and 17 s (bands at 64 k-points) on 16 vCPUs (AMD EPYC).", "Our DFT code, HSE06 single point with band energies (16 atoms, 24 k-points, bands at 4 k-points): 3.4 min on 16 vCPUs (Intel Xeon).", "Our DFT code, r²SCAN single point with band energies (16 atoms, 75 k-points, bands at 4 k-points): 32 s on 4 vCPUs (Intel Xeon).", "Our DFT code, r²SCAN DFPT Γ-point phonons, permittivity and Born charges with their ground state (16 atoms, 40 k-points, further k-points of its own for the field's response): 76 s on 16 vCPUs (Intel Xeon).", "pydefect, finite-size charge corrections, 14 runs: 2 to 3 s each on 4 vCPUs (AMD EPYC), summing to 39 s.", "Its runs, timed or not, include those on the perfect crystal, and any on an element, but not those behind its hull of competing phases."]}}